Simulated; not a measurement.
{"formula": "LiGe2O2(AsO4)", "space_group": "C2/c", "property": "Bader charges", "method": {"name": "r²SCAN, with Bader's analysis of the density", "program": "our DFT code", "known_error": "In our tests on over 100 crystals, our DFT code's and VASP's mean charges of an element differed by 0.01 e in the median, and by about 0.3 e at most, in perchlorates, where our DFT code's match a calculation with all the electrons."}, "notes": ["A Bader charge is not an oxidation state: in a salt it's usually smaller, and in an alloy it also counts how the atoms share the space.", "Our own script averages the atoms' charges, and gives any maximum of the density on a bond between two like atoms of a non-metal or metalloid to those atoms.", "The remaining notes are on the crystal's structure and ground state.", "The gap in r²SCAN is typically 20 to 30% too narrow, by our tests."], "structure": {"cell": {"a": 10.077, "b": 8.828, "c": 5.453, "beta": 106.18}, "sites": [["Li", "4e", 0, 0.1033, 0.25], ["Ge", "8f", 0.2135, 0.4006, 0.2289], ["As", "4e", 0, 0.7468, 0.25], ["O", "8f", 0.1032, 0.1085, 0.651], ["O", "8f", 0.1311, 0.2316, 0.1177], ["O", "8f", 0.161, 0.4565, 0.4969]], "relaxed_in": "r²SCAN", "starting_structure": "a calculated one from the Alexandria database"}, "values": {"mean_charges_e": {"Li": 0.91, "Ge": 2.5, "As": 1.83, "O": -1.29}, "mean_basin_volumes_Å3": {"Li": 3.1, "Ge": 7.6, "As": 13.1, "O": 14.2}}, "ground_state": {"method": "r²SCAN", "program": "our DFT code", "energy_above_hull_meV_per_atom": 49, "magnetic_order": "none"}, "run_times": {"this_property": ["Our DFT code, r²SCAN single point with Bader charges (20 atoms, 168 k-points): 13 s on 16 vCPUs (Intel Xeon)."]}}